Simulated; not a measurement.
{"formula": "LiTl2RuCl6", "space_group": "P-3m1", "property": "magnetic ordering temperature, exchange couplings and magnons", "method": {"name": "r²SCAN+rVV10 fit to collinear orders' energies, with a classical Monte Carlo", "program": "The DFT code and UppASD 6.0.2", "known_error": "On insulators in our tests, it came within a quarter of the measured ordering temperature for 8 of 17, and was mostly too high."}, "notes": ["These values belong to the calculated collinear order, which may well not be the real one, and another order would have others.", "The couplings are from the energies of collinear orders, with the relaxed crystal held. 12 runs were made, in cells of up to 40 atoms. The k-meshes have 24 to 75 points. The order's distortion, which is averaged out of the structure, is left out of these runs too. It lowers the calculated order, so the model can understate that order's stability and its ordering temperature.", "The Curie–Weiss temperature is much rougher than an ordering temperature, and can have the wrong sign where couplings compete.", "With the same couplings, quantum spins S would have mean-field and Curie–Weiss temperatures (S + 1)/S times as large as these classical ones.", "The values leave out spin–orbit coupling.", "The remaining notes are on the crystal's structure and ground state.", "Without a U, the gap in r²SCAN+rVV10 of a compound with moments on an open d shell can be several times too narrow.", "The magnetic orders were compared without spin–orbit coupling, which is strong on Ru, and can change which is lowest.", "r²SCAN+rVV10 can choose the wrong magnetic order, or give one to a crystal that really has none."], "caution": "Some of these results are doubtful; see the notes after them.", "values": {"neel_temperature_K": null}, "structure": {"cell": {"a": 6.829, "c": 5.883}, "sites": [["Li", "1a", 0, 0, 0], ["Tl", "2d", "1/3", "2/3", 0.2857], ["Ru", "1b", 0, 0, 0.5], ["Cl", "6i", 0.1634, 0.8366, 0.7327]], "relaxed_in": "r²SCAN+rVV10", "starting_structure": "a calculated one, made by putting other elements into a structure from the Materials Project or the Crystallography Open Database and relaxing it with the learned potential PET-OMat"}, "ground_state": {"method": "r²SCAN+rVV10", "program": "dft", "energy_above_hull_meV_per_atom": 8, "magnetic_order": "antiferromagnetic"}, "notes_on_the_results": {"notes": ["Those differ slightly, which adds to the error of any difference between the runs, and can by itself fail a check.", "The fit is too poor for any of the figures below to be given as a value. Such a misfit comes from couplings of more than two spins, from orbitals that are filled differently in different orders, or from longer couplings than could be fitted.", "They are fitted to E = −Σ J e·e over pairs of unit vectors, so a positive J favours parallel spins. There are 3 couplings, out to 9.0 Å, which take in those of longer bonds. Of the couplings, 1 is too small to tell from none, and taken as none. The fit misses the energies by 1.7 meV per spin, where those energies span 16 meV per spin. The spins are Ru 1.0 μB, by the orders' net moments.", "The chief couplings in meV, each with the first atom's number of such neighbours and how their spins lie: Ru–Ru −2.02 (6 at 6.83 Å, 67% opposed), +0.93 (12 at 9.01 Å, 33% opposed).", "All of one atom's couplings add up to: Ru +7.75 meV. In such a sum each counts as positive where it favours this order. In the model, parallel spins lie 4.3 meV per spin above this order, with the structure held.", "Cooled in UppASD, the model ends in a spiral or canted state, 1.9 meV per spin below this order. That gain is 33.3% of the cooled state's energy. In that state the Ru–Ru pairs at 6.83 Å that are parallel in this order have a mean cosine of −0.50, and the Ru–Ru pairs at 9.01 Å that are opposed in this order have a mean cosine of +0.50. The gain is under twice what the fit misses its own energies by, so it doesn't show which state is really lower.", "In a classical Monte Carlo (UppASD) the cooled state orders at 31 K, against 45 K in mean field. That state isn't the collinear order that was calculated. The order's stiffness depends on distant couplings, which stand in for all longer ones, so the Monte Carlo's figure is rough. The Curie–Weiss temperature is −3.6 K for these classical spins.", "The remaining notes are on the crystal's structure and ground state.", "In its magnetic order, a distortion strains the crystal by up to 0.9% and shifts atoms by up to 0.02 Å, which is averaged out in the structure that is given."]}, "run_times": {"this_property": ["r²SCAN+rVV10 single point, 10 runs (spin-polarised): from 17 s (20 atoms, 45 k-points) to 1.9 min (40 atoms, 36 k-points) on 16 vCPUs, summing to 6.8 min.", "r²SCAN+rVV10 single point, 2 runs (20 atoms, 75 k-points, spin-polarised): 26 to 31 s each on 16 vCPUs (Intel Xeon).", "UppASD, classical Heisenberg Monte Carlo temperature scan with the model's ground state (2 spins and 18 couplings per cell, supercells of some thousands of spins): 22 s on 16 vCPUs (Intel Xeon).", "Together these used 2.2 vCPU-hours."]}}